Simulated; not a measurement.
{"formula": "SrSeO4", "space_group": "I4_1/amd", "property": "band gap", "method": {"name": "HSE06, without phonons or spin–orbit coupling, but for the values that name the coupling", "program": "dft", "known_error": "In our tests on crystals other than halides to which it gave 4 to 6 eV, HSE06 missed 14 measured band gaps by 0.4 eV on average, nearly always too narrow, and 28 edges of absorption by as much, either way."}, "values": {"band_gap_eV": 5.86, "gap_type": "direct", "valence_top_at": "Γ", "conduction_bottom_at": "Γ", "least_direct_gap_eV": 5.86, "band_gap_with_spin_orbit_eV": 5.86}, "structure": {"origin_choice": 2, "cell": {"a": 7.501, "c": 6.613}, "sites": [["Sr", "4a", 0, 0.75, 0.125], ["Se", "4b", 0, 0.25, 0.375], ["O", "16h", 0, 0.0768, 0.2224]], "relaxed_in": "r²SCAN", "starting_structure": "a calculated one from the Open Quantum Materials Database"}, "ground_state": {"method": "r²SCAN", "program": "dft", "energy_above_hull_meV_per_atom": 27, "band_gap_eV": 4.56, "magnetic_order": "none"}, "notes_on_the_results": {"notes": ["Spin–orbit coupling doesn't change the gap in r²SCAN on this structure, and so is taken not to change HSE06's.", "The remaining notes are on the crystal's structure and ground state.", "The crystal lies 27 meV per atom above another structure of this formula, a measured one (COD 9014342) in space group P2_1/c."]}, "run_times": {"this_property": ["HSE06 single point with band energies (12 atoms, 3×3×3 k-mesh, bands at 4 k-points): 7 s on 16 vCPUs (AMD EPYC).", "r²SCAN+SOC single point with band energies (12 atoms, 45 k-points, with a search for the band edges over many further k-points): 10 s on 16 vCPUs (Intel Xeon).", "Together these used 4.5 vCPU-minutes.", "Of these, the runs added for a study of the band edges with spin–orbit coupling (methods run: r²SCAN+SOC) used 2.7 vCPU-minutes.", "A calculation may also rest on runs that weren't added for it."]}}